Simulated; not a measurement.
{"formula": "La3Ni3Bi", "space_group": "P6_3/m", "property": "relaxed structure and formation energy", "method": {"name": "r²SCAN", "program": "dft", "known_error": "On alloys and other crystals with few anions or none in our tests, it missed measured formation enthalpies by 0.05 eV per atom and volumes by 1.5% on average. Its competing phases and elements may have used any of our builds. Put on one zero, their energies agreed within 0.13 meV per atom in nine of ten, but about one magnetic run in fifty ended in another state."}, "notes": ["A learned potential took the relaxation's first steps, and DFT finished it. No distortion of lower symmetry was looked for, except any that an order of spins or orbitals brings, so the crystal may be unstable against one.", "The values with spin–orbit coupling rest on a further run, with no atom moved. All the others leave it out.", "The hull is built from a list of measured and predicted phases of these elements, in the same method. Most of those were relaxed by a learned potential and then loosely by DFT, which in a few left the potential's cell as it was.", "In our tests the cohesive energies of 22 transition metals missed by 0.4 eV per atom on average, and a compound carries its elements' errors in proportion.", "Without spin–orbit coupling, which lowers free atoms of Tl, Pb, Bi and Po, the cohesive energy is too high.", "The states at the Fermi level are averaged over about 0.1 eV.", "The formation energy is relative to double hcp La, ferromagnetic fcc Ni and rhombohedral Bi.", "Our list of phases has no other structure of this formula, so none was compared."], "values": {"formation_energy_eV_per_atom": -0.558, "energy_above_hull_meV_per_atom": 14, "cohesive_energy_eV_per_atom": 4.56, "band_gap_eV": 0.0, "states_at_fermi_level_per_eV_per_atom": 0.47, "unenhanced_sommerfeld_coefficient_mJ_per_K2_per_mol_of_atoms": 1.11, "density_g_per_cm3": 7.67, "volume_Å3_per_atom": 24.79, "magnetic_order": "none", "formation_energy_with_spin_orbit_eV_per_atom": -0.556, "band_gap_with_spin_orbit_eV": 0.0, "states_at_fermi_level_with_spin_orbit_per_eV_per_atom": 0.47, "dimensions_of_bonding": 3, "is_polar": false, "nearest_neighbours_Å": {"Ni–Ni": 2.43, "La–Ni": 2.82, "La–Bi": 3.49}, "neighbours": {"La": "4 Ni (1 at 2.82, 2 at 2.87 and 1 at 2.97 Å), 3 Bi (2 at 3.49 and 1 at 3.67 Å) and 6 La (2 at 3.93 and 4 at 3.95 Å)", "Ni": "6 Ni (2 at 2.43 and 4 at 2.55 Å) and 4 La (1 at 2.82, 2 at 2.87 and 1 at 2.97 Å)", "Bi": "9 La (6 at 3.49 and 3 at 3.67 Å)"}, "lowest_mixture_of_other_formulas": [{"formula": "La7Ni16", "space_group": "I-42m", "share_of_atoms": 0.526, "formation_energy_eV_per_atom": -0.278, "structure_is_from": "the Materials Project"}, {"formula": "La3NiBi", "space_group": "Pnma", "share_of_atoms": 0.314, "formation_energy_eV_per_atom": -0.689, "structure_is_by_analogy": true}, {"formula": "LaBi", "space_group": "Fm-3m", "share_of_atoms": 0.16, "formation_energy_eV_per_atom": -1.312, "structure_is_from": "the Materials Project"}], "energy_above_that_mixture_meV_per_atom": 14}, "structure": {"cell": {"a": 9.695, "c": 4.264}, "sites": [["La", "6h", 0.3699, 0.0624, 0.25], ["Ni", "6h", 0.0174, 0.865, 0.25], ["Bi", "2c", "1/3", "2/3", 0.25]], "relaxed_in": "r²SCAN", "before_relaxation": {"source": "a calculated one from the Alexandria database", "space_group": "P6_3/m", "cell": {"a": 9.724, "c": 4.268}, "sites": [["La", "6h", 0.372, 0.0622, 0.25], ["Ni", "6h", 0.0191, 0.864, 0.25], ["Bi", "2c", "1/3", "2/3", 0.25]]}}, "notes_on_the_results": {"notes": ["The relaxed crystal is itself among the listed phases, one from Alexandria.", "No lower state came from starting with parallel or opposed spins."]}, "run_times": {"relaxation_and_ground_state": ["The learned potential PET-OMat, first guess at the structure, which DFT may not use (14 atoms): 7 s on 4 vCPUs (Intel Xeon).", "r²SCAN single point, 11 runs: from 10 s (14 atoms, 128 k-points, light settings) to 2.2 min (28 atoms, 64 k-points, spin-polarised, light settings) on 4 vCPUs, summing to 10 min.", "r²SCAN relaxation (14 atoms, 144 k-points, 5 steps): 34 s on 4 vCPUs (Intel Xeon 6975P-C).", "r²SCAN single point with band energies (14 atoms, 144 k-points, bands at 109 k-points): 2.0 min on 4 vCPUs (Intel Xeon Platinum 8175M).", "r²SCAN single point with density of states (14 atoms, 63 k-points, 504-point k-mesh for the density of states): 29 s on 4 vCPUs (AMD EPYC 9R45).", "r²SCAN+SOC single point with density of states (14 atoms, 63 k-points, 504-point k-mesh for the density of states): 5 s on one H100 GPU.", "Together these used 54 vCPU-minutes and 5 s of an H100."]}}